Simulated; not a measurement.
{"material": "amorphous SiO₂/largely crystalline HfO₂ with an oxide layer of 75% Te and 25% La", "family": "dipole layers between amorphous silica and largely crystalline hafnia", "design": {"dopant": "Te", "codopant": "La", "share": 25}, "added_cations_1e14_per_cm2": {"La": 1.81, "Te": 5.44}, "method": "Learned potentials made this structure. NEP89 quenched the two films, and PET-MAD relaxed them, and then, with every mass set to 25 u, melted the middle of the stack at 5000 K, held it at 3200 K for 4.5 ps, cooled it to 1400 K in 9 ps and then to 100 K, and relaxed it. r²SCAN at 500 eV (PAW, Γ point, dipole correction) then relaxed it for up to 12 steps, towards 0.12 eV/Å. Atoms tagged 0 stayed where the potentials put them, and those tagged 2 moved as one body. The undoped stacks' and crystalline oxides' values were calculated beforehand in the DFT code, with the same PAW files. A threshold shift is the vacuum step of a blank, which is the same stack with a layer of HfO₂, less this stack's.", "check_against_measurements": "This method missed its check: for six elements, differences between mean shifts were 0.32 V off, where 0.25 was allowed and predicting no change gives 0.44. That supports a large change's direction, and not its size. The other quantities are unchecked. No measured shift was compared for Te.", "limits": "There is no silicon channel, gate metal or fixed charge, and the layer was put at the interface by hand. The potentials have no explicit long-range electrostatics. PET-MAD's energies favour large dipoles more than r²SCAN's do, so it probably exaggerates differences between layers. The slab's free faces can set its gap. The melt's height is fixed by an assumed volume for each oxide, which the added thickness mostly repeats.", "note": "This is one small glass. Its step scatters from glass to glass by 0.6 to 1.2 V, depending on the layer, so only the mean of many is a prediction. A state's shares are as the DFT code divides it among the atoms, and another division would give other shares.", "zero_of_the_shifts": "The blank only adds HfO₂ to HfO₂, which should shift nothing, yet its vacuum step lies 0.26 ± 0.05 V from that of the stack with no layer, for an unknown cause. So the zero of these shifts is unsure by about that much, and those from the blank were mostly more negative than the measured ones.", "threshold_shift_of_all_cells_V": {"mean": -0.716, "standard_error": 0.081, "cells": 128, "mean_from_the_stack_with_no_layer": -0.451}, "r2SCAN": {"vacuum_step_hafnia_less_silica_eV": -2.443, "slab_gap_eV": 1.346, "highest_filled_state_shares": {"O": 0.93, "Si": 0.07, "Hf": 0.0, "Te": 0.0, "La": 0.0}, "lowest_empty_state_shares": {"O": 0.42, "Si": 0.0, "Hf": 0.53, "Te": 0.04, "La": 0.01}, "threshold_shift_V": 1.353, "largest_force_left_eV_per_angstrom": 0.107, "dopants": {"La": {"effective_coordination_number": 6.3, "oxygen_bond_angstrom": 2.493, "share_of_its_oxygens_on_Si": 0.31, "share_of_its_oxygens_on_Hf": 0.38}, "Te": {"effective_coordination_number": 3.1, "oxygen_bond_angstrom": 1.901, "share_of_its_oxygens_on_Si": 0.17, "share_of_its_oxygens_on_Hf": 0.5}}, "Si_O_Si_bridges": 45, "oxygens_on_one_Si": 6, "O_O_bonds": 0}, "structure_from_the_learned_potentials": {"cell_angstrom": [10.5, 10.5, 30.0], "elements": "O O O Si O O Si Si O O O O O O Si O O Si Si O O O Si O O Si Si Si Si O O O Si Si O O O O O O O O O Si O Si O O O O O O Si Si Si O Si O Si O Si O O Si O Si Si O O O O O O O Hf Hf O O O Hf O O O Hf O Hf Hf O O O O Hf O Hf O O Hf O Hf O Hf O O Hf O Hf O O O O O O Hf O O O O Hf Hf Hf O O O O O Hf O Hf O O O Hf Hf Hf O O Hf O Hf O O O O O Te O O O Te O Te O Te O Te O O O Te La O O O O La O O", "tags": "01010100010011000111100111110000001010000111001100110011100000001111001121211112211112222111111121111222212212222111221122211112121121122122112111111111111111111111111", "positions_angstrom": [[1.491, 1.993, 8.789], [2.517, 3.707, 10.441], [9.067, 2.102, 5.283], [4.899, 8.731, 11.87], [9.126, 8.83, 7.441], [3.491, 5.014, 12.522], [10.117, 4.784, 8.165], [3.852, 3.66, 6.452], [1.049, 8.034, 7.507], [4.986, 8.36, 10.304], [8.272, 7.332, 5.44], [5.706, 0.946, 8.01], [7.607, 2.133, 9.705], [0.202, 10.195, 8.814], [5.2, 6.271, 7.066], [8.322, 10.027, 5.245], [3.523, 3.583, 8.012], [0.8, 0.871, 9.716], [2.336, 3.953, 11.99], [0.818, 4.519, 12.196], [8.585, 8.822, 11.712], [2.605, 4.09, 5.54], [10.39, 8.672, 8.443], [8.037, 0.975, 11.985], [9.463, 6.292, 11.794], [8.644, 2.138, 10.947], [7.536, 10.019, 11.386], [9.95, 4.789, 11.355], [1.323, 4.971, 5.914], [8.034, 4.657, 5.637], [4.728, 7.453, 6.061], [4.507, 6.543, 8.514], [7.152, 0.854, 8.761], [3.943, 8.838, 6.356], [2.505, 7.974, 10.084], [4.949, 4.838, 6.362], [10.14, 4.752, 9.76], [9.481, 3.463, 7.461], [6.614, 1.457, 5.564], [8.233, 0.871, 7.542], [0.058, 4.29, 5.175], [7.31, 10.092, 9.784], [2.518, 2.696, 13.051], [3.882, 7.902, 9.175], [1.112, 4.947, 7.542], [1.286, 8.006, 5.895], [10.114, 1.607, 10.559], [3.93, 1.555, 9.87], [4.82, 10.1, 5.93], [6.773, 6.34, 7.328], [8.853, 3.594, 11.686], [10.044, 7.798, 9.745], [9.26, 3.594, 5.844], [5.319, 1.043, 6.42], [2.994, 2.646, 9.253], [3.361, 9.168, 12.273], [3.694, 2.558, 14.177], [9.29, 6.03, 7.525], [9.034, 8.709, 5.816], [0.013, 8.662, 5.167], [8.076, 6.075, 6.444], [2.578, 8.879, 5.506], [1.52, 6.485, 5.417], [8.101, 0.973, 5.919], [3.551, 3.508, 15.466], [2.053, 9.025, 11.258], [9.822, 7.822, 11.342], [0.739, 8.357, 12.002], [3.565, 8.89, 7.936], [4.25, 2.17, 6.024], [5.168, 3.94, 17.828], [7.917, 9.159, 14.564], [6.888, 5.489, 24.127], [7.701, 4.226, 21.254], [4.176, 5.726, 24.227], [0.653, 3.639, 18.321], [1.681, 0.026, 10.816], [0.308, 1.585, 18.746], [5.854, 9.115, 18.844], [4.293, 1.823, 24.266], [8.2, 0.374, 24.269], [8.299, 10.485, 19.619], [5.223, 3.706, 20.759], [9.042, 5.491, 20.505], [8.533, 1.916, 14.959], [6.958, 7.416, 23.441], [1.394, 3.682, 22.658], [5.254, 7.439, 24.66], [10.474, 3.606, 24.246], [5.254, 7.01, 20.189], [0.095, 7.341, 20.941], [6.558, 0.516, 18.564], [5.62, 0.333, 20.88], [9.402, 8.92, 20.442], [8.217, 1.458, 21.929], [0.182, 10.473, 20.893], [9.55, 9.197, 24.062], [0.355, 5.646, 18.807], [3.923, 5.288, 20.55], [2.532, 0.982, 20.739], [1.616, 0.056, 19.15], [8.017, 8.174, 24.833], [8.303, 6.299, 22.296], [9.166, 5.226, 23.821], [5.683, 2.073, 22.833], [9.413, 1.672, 20.294], [2.707, 2.233, 23.185], [4.886, 5.513, 22.412], [5.787, 4.203, 10.853], [2.322, 5.139, 23.664], [2.971, 0.115, 24.426], [8.475, 9.13, 22.352], [6.378, 3.995, 22.679], [5.16, 2.804, 13.427], [3.334, 9.496, 22.135], [2.623, 3.804, 21.009], [10.249, 6.886, 24.307], [4.166, 9.053, 23.896], [4.619, 8.928, 20.558], [6.563, 7.152, 18.592], [4.623, 3.774, 24.741], [5.484, 0.134, 24.387], [8.011, 3.413, 23.725], [0.562, 0.562, 15.319], [5.08, 9.295, 15.135], [4.295, 1.971, 20.76], [2.544, 3.264, 18.154], [9.377, 1.918, 23.603], [2.904, 8.921, 19.54], [0.198, 0.468, 24.214], [6.087, 9.84, 12.161], [3.893, 2.236, 17.108], [6.82, 0.233, 22.761], [1.509, 7.242, 19.379], [5.912, 1.609, 16.781], [2.869, 7.466, 24.122], [1.68, 0.337, 22.693], [3.139, 5.984, 18.8], [1.286, 6.944, 22.915], [5.791, 8.887, 22.493], [0.237, 2.08, 22.06], [0.002, 5.148, 22.175], [0.828, 8.913, 23.029], [7.546, 2.344, 18.937], [5.493, 7.497, 14.831], [4.682, 1.487, 18.921], [0.341, 8.929, 18.831], [5.06, 6.832, 17.069], [7.01, 3.671, 17.63], [7.647, 7.61, 16.887], [5.415, 4.639, 12.534], [7.461, 5.226, 18.701], [10.357, 2.255, 14.879], [3.618, 7.116, 14.95], [3.26, 6.131, 16.821], [3.811, 1.102, 14.907], [2.684, 0.476, 17.41], [2.149, 7.651, 17.13], [8.746, 8.99, 16.223], [6.553, 0.733, 14.669], [7.681, 10.378, 16.922], [2.526, 6.667, 21.202], [10.442, 3.325, 16.48], [8.195, 7.399, 19.759], [2.564, 9.669, 15.539], [5.315, 7.486, 12.837], [9.833, 3.624, 19.903]]}, "structure_after_r2SCAN": {"cell_angstrom": [10.5, 10.5, 30.0], "elements": "O O O Si O O Si Si O O O O O O Si O O Si Si O O O Si O O Si Si Si Si O O O Si Si O O O O O O O O O Si O Si O O O O O O Si Si Si O Si O Si O Si O O Si O Si Si O O O O O O O Hf Hf O O O Hf O O O Hf O Hf Hf O O O O Hf O Hf O O Hf O Hf O Hf O O Hf O Hf O O O O O O Hf O O O O Hf Hf Hf O O O O O Hf O Hf O O O Hf Hf Hf O O Hf O Hf O O O O O Te O O O Te O Te O Te O Te O O O Te La O O O O La O O", "tags": "01010100010011000111100111110000001010000111001100110011100000001111001121211112211112222111111121111222212212222111221122211112121121122122112111111111111111111111111", "positions_angstrom": [[1.491, 1.993, 8.789], [2.41, 3.834, 10.327], [9.067, 2.102, 5.283], [4.88, 8.749, 11.821], [9.126, 8.83, 7.441], [3.465, 4.989, 12.458], [10.117, 4.784, 8.165], [3.852, 3.66, 6.452], [1.049, 8.034, 7.507], [4.97, 8.395, 10.263], [8.272, 7.332, 5.44], [5.706, 0.946, 8.01], [7.605, 2.131, 9.705], [0.191, 10.194, 8.826], [5.2, 6.271, 7.066], [8.322, 10.027, 5.245], [3.523, 3.583, 8.012], [0.81, 0.873, 9.714], [2.274, 3.988, 11.885], [0.773, 4.563, 12.183], [8.591, 8.828, 11.68], [2.605, 4.09, 5.54], [10.39, 8.672, 8.443], [8.033, 0.965, 11.97], [9.406, 6.3, 11.794], [8.649, 2.134, 10.935], [7.54, 10.012, 11.357], [9.903, 4.803, 11.345], [1.323, 4.971, 5.914], [8.034, 4.657, 5.637], [4.728, 7.453, 6.061], [4.507, 6.543, 8.514], [7.152, 0.854, 8.761], [3.943, 8.838, 6.356], [2.495, 7.952, 10.078], [4.949, 4.838, 6.362], [10.1, 4.757, 9.758], [9.481, 3.463, 7.461], [6.614, 1.457, 5.564], [8.233, 0.871, 7.542], [0.058, 4.29, 5.175], [7.321, 10.081, 9.762], [2.434, 2.667, 12.864], [3.867, 7.894, 9.161], [1.112, 4.947, 7.542], [1.286, 8.006, 5.895], [10.125, 1.616, 10.57], [3.894, 1.65, 9.994], [4.82, 10.1, 5.93], [6.773, 6.34, 7.328], [8.828, 3.59, 11.689], [10.061, 7.785, 9.74], [9.26, 3.594, 5.844], [5.319, 1.043, 6.42], [2.99, 2.671, 9.269], [3.342, 9.157, 12.264], [3.61, 2.514, 13.969], [9.29, 6.03, 7.525], [9.034, 8.709, 5.816], [0.013, 8.662, 5.167], [8.076, 6.075, 6.444], [2.578, 8.879, 5.506], [1.52, 6.485, 5.417], [8.101, 0.973, 5.919], [3.453, 3.457, 15.264], [2.034, 9.005, 11.243], [9.812, 7.813, 11.328], [0.731, 8.327, 12.01], [3.565, 8.89, 7.936], [4.25, 2.17, 6.024], [5.022, 3.902, 17.621], [7.824, 9.135, 14.394], [6.737, 5.493, 23.893], [7.55, 4.234, 21.021], [4.025, 5.73, 23.993], [0.524, 3.625, 18.099], [1.65, 0.004, 10.832], [0.164, 1.586, 18.535], [5.707, 9.118, 18.634], [4.142, 1.828, 24.032], [8.049, 0.379, 24.035], [8.159, 10.482, 19.404], [5.056, 3.704, 20.533], [8.899, 5.495, 20.274], [8.416, 1.93, 14.826], [6.806, 7.421, 23.207], [1.243, 3.686, 22.424], [5.103, 7.443, 24.426], [10.323, 3.611, 24.012], [5.096, 7.013, 19.973], [-0.05, 7.338, 20.714], [6.436, 0.502, 18.319], [5.471, 0.336, 20.669], [9.263, 8.922, 20.212], [8.072, 1.461, 21.703], [0.048, 10.463, 20.668], [9.399, 9.201, 23.828], [0.216, 5.643, 18.567], [3.766, 5.289, 20.318], [2.382, 0.984, 20.497], [1.467, 0.048, 18.92], [7.866, 8.179, 24.6], [8.152, 6.304, 22.062], [9.015, 5.23, 23.587], [5.532, 2.077, 22.6], [9.257, 1.684, 20.059], [2.556, 2.237, 22.951], [4.735, 5.518, 22.178], [5.748, 4.268, 10.739], [2.171, 5.143, 23.43], [2.82, 0.12, 24.192], [8.324, 9.134, 22.118], [6.227, 3.999, 22.445], [5.097, 2.762, 13.259], [3.182, 9.507, 21.907], [2.448, 3.81, 20.761], [10.098, 6.89, 24.073], [4.014, 9.057, 23.662], [4.469, 8.933, 20.327], [6.418, 7.165, 18.384], [4.472, 3.778, 24.507], [5.333, 0.138, 24.153], [7.86, 3.418, 23.491], [0.411, 0.514, 15.119], [5.021, 9.257, 15.044], [4.147, 1.964, 20.523], [2.408, 3.229, 17.925], [9.226, 1.922, 23.369], [2.751, 8.919, 19.32], [0.047, 0.473, 23.98], [6.077, 9.847, 12.119], [3.75, 2.184, 16.887], [6.669, 0.238, 22.527], [1.355, 7.234, 19.139], [5.785, 1.583, 16.568], [2.718, 7.471, 23.888], [1.528, 0.341, 22.459], [2.985, 5.973, 18.562], [1.135, 6.948, 22.681], [5.64, 8.892, 22.259], [0.087, 2.085, 21.826], [-0.152, 5.146, 21.941], [0.677, 8.917, 22.796], [7.384, 2.345, 18.735], [5.435, 7.475, 14.721], [4.538, 1.442, 18.698], [0.186, 8.923, 18.596], [4.929, 6.759, 16.897], [6.853, 3.67, 17.43], [7.498, 7.622, 16.686], [5.372, 4.604, 12.429], [7.285, 5.221, 18.48], [10.234, 2.207, 14.676], [3.55, 7.108, 14.783], [3.121, 6.116, 16.586], [3.708, 1.054, 14.687], [2.539, 0.439, 17.177], [2.024, 7.639, 16.889], [8.644, 8.964, 16.037], [6.465, 0.718, 14.457], [7.61, 10.361, 16.733], [2.376, 6.664, 20.971], [10.354, 3.298, 16.253], [8.06, 7.397, 19.531], [2.462, 9.623, 15.286], [5.308, 7.486, 12.748], [9.669, 3.631, 19.657]]}, "run_times": ["melt and quench of 2 cells with the learned potential PET-MAD, 64 runs (167 atoms): 2,096 to 5,328 s each on 4 vCPUs (AMD EPYC, Intel Xeon).", "r²SCAN relaxation, 128 runs (167 atoms): 142 to 1,165 s each on 16 vCPUs (AMD EPYC, Intel Xeon).", "HSE06 single point, 4 runs (167 atoms): 651 to 1,505 s each on 16 vCPUs (AMD EPYC, Intel Xeon)."]}